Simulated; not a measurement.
{"formula": "LiAg2IBr6", "space_group": "P1", "property": "electric field gradients and quadrupole couplings", "method": {"name": "r²SCAN+rVV10", "program": "dft", "known_error": "In our tests on 74 crystals, 83 quadrupole couplings of various elements lay typically 10% from the measured ones, and within 25% four times in five, though small ones can be far off."}, "notes": ["The gradients are for atoms at rest. Vzz is the tensor's principal value of largest size. A coupling is the size of eQVzz/h, for the isotope's tabulated quadrupole moment Q (Stone, IAEA, INDC(NDS)-0833, 2021). A site's number counts its element's sites in the structure's order.", "Spin–orbit coupling is left out, which can move the gradients at and beside I. In our tests it moved some heavy elements' by next to nothing, and Bi's in Bi₂Se₃ by over half."], "caution": "Some of these results are doubtful; see the notes after them.", "values": {"sites": {"Li": {"Vzz_1e21_V_per_m2": -0.137, "asymmetry": 0.33, "isotope": "7Li", "quadrupole_coupling_size_MHz": 0.133, "highest_NQR_line_MHz": 0.067}, "Ag1": {"Vzz_1e21_V_per_m2": 4.76, "asymmetry": 0.84}, "Ag2": {"Vzz_1e21_V_per_m2": 8.88, "asymmetry": 0.55}, "I": {"Vzz_1e21_V_per_m2": -147, "asymmetry": 0.12, "isotope": "127I", "quadrupole_coupling_size_MHz": 2450, "highest_NQR_line_MHz": 733}, "Br1": {"Vzz_1e21_V_per_m2": 24.7, "asymmetry": 0.6, "Vzz_axis": "at 61° to its shortest bond (to Ag)", "isotope": "79Br", "quadrupole_coupling_size_MHz": 184, "highest_NQR_line_MHz": 97.5}, "Br2": {"Vzz_1e21_V_per_m2": 51.2, "asymmetry": 0.2, "Vzz_axis": "towards a neighbouring I", "isotope": "79Br", "quadrupole_coupling_size_MHz": 382, "highest_NQR_line_MHz": 192}, "Br3": {"Vzz_1e21_V_per_m2": 17.4, "asymmetry": 0.83, "Vzz_axis": "at 89° to its shortest bond (to Li)", "isotope": "79Br", "quadrupole_coupling_size_MHz": 130, "highest_NQR_line_MHz": 72.1}, "Br4": {"Vzz_1e21_V_per_m2": -21.7, "asymmetry": 0.94, "Vzz_axis": "at 81° to its shortest bond (to Li)", "isotope": "79Br", "quadrupole_coupling_size_MHz": 162, "highest_NQR_line_MHz": 92.2}, "Br5": {"Vzz_1e21_V_per_m2": 63.8, "asymmetry": 0.19, "Vzz_axis": "towards a neighbouring I", "isotope": "79Br", "quadrupole_coupling_size_MHz": 476, "highest_NQR_line_MHz": 239}, "Br6": {"Vzz_1e21_V_per_m2": 45.7, "asymmetry": 0.31, "Vzz_axis": "towards a neighbouring I", "isotope": "79Br", "quadrupole_coupling_size_MHz": 341, "highest_NQR_line_MHz": 173}}}, "structure": {"cell": {"a": 7.582, "b": 7.162, "c": 6.578, "alpha": 93.26, "beta": 65.14, "gamma": 66.78}, "sites": [["Li", "1a", 0, 0, 0], ["Ag", "1a", 0.4192, 0.3843, 0.8397], ["Ag", "1a", 0.4053, 0.9368, 0.3038], ["I", "1a", 0.9909, 0.507, 0.5078], ["Br", "1a", 0.1859, 0.2301, 0.745], ["Br", "1a", 0.1911, 0.7218, 0.5732], ["Br", "1a", 0.3772, 0.7672, -0.0454], ["Br", "1a", 0.6077, 0.1512, 0.0647], ["Br", "1a", 0.8026, 0.7606, 0.2958], ["Br", "1a", 0.8329, 0.2433, 0.4406]], "relaxed_in": "r²SCAN+rVV10", "starting_structure": "a calculated one from the Alexandria database"}, "ground_state": {"method": "r²SCAN+rVV10", "program": "dft", "energy_above_hull_meV_per_atom": 66, "magnetic_order": "none"}, "notes_on_the_results": {"notes": ["By Löwdin's projections, Br2's p orbital along the axis of Vzz holds 1.47 electrons, and the two across it 1.93 each on average; Br5's p orbital along the axis of Vzz holds 1.39 electrons, and the two across it 1.94 each on average; Br6's p orbital along the axis of Vzz holds 1.50 electrons, and the two across it 1.93 each on average. These counts move charge from anions to cations, so they compare only between sites with like neighbours, and to about 0.03 electron. In our tests such counts followed large changes of a gradient, but not always those of about 10%.", "Where the asymmetry is near 1, Vzz's sign and axis say little.", "The remaining notes are on the crystal's structure and ground state.", "The crystal's relaxation moved far from the starting structure.", "At its size, the gap in r²SCAN+rVV10 is typically 20 to 40% too narrow, by our tests, and can be under half the real one."]}, "run_times": {"this_property": ["r²SCAN+rVV10 single point with electric field gradients (10 atoms, 150 k-points): 35 s on 16 vCPUs (Intel Xeon).", "r²SCAN+rVV10 single point (10 atoms, 150 k-points): 31 s on 16 vCPUs (Intel Xeon).", "Together these used 18 vCPU-minutes."]}}